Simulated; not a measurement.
{"formula": "Rb2LiBiCl6", "space_group": "Fm-3m", "property": "band gap", "method": {"name": "HSE06, without phonons or spin–orbit coupling, but for the values that name the coupling", "program": "dft", "known_error": "In our tests on 56 compounds of Tl, Pb or Bi, HSE06 without spin–orbit coupling missed the measured gap by 0.5 eV on average, and was usually too wide."}, "notes": ["The change that spin–orbit coupling makes to the gap is from HSE06 made self-consistent with it.", "In our tests on 16 gaps under 4 eV, HSE06 with the coupling was 0.2 eV narrower than measured on average, and it can be 1 eV narrower in an ionic crystal."], "values": {"band_gap_eV": 4.53, "gap_type": "indirect", "valence_top_at": "X", "conduction_bottom_at": "L", "least_direct_gap_eV": 4.97, "least_direct_gap_at": "L", "band_gap_with_spin_orbit_eV": 3.36, "least_direct_gap_with_spin_orbit_eV": 3.89}, "structure": {"cell": {"a": 10.384}, "sites": [["Rb", "8c", 0.25, 0.25, 0.25], ["Li", "4a", 0, 0, 0], ["Bi", "4b", 0.5, 0.5, 0.5], ["Cl", "24e", 0.2418, 0, 0]], "relaxed_in": "r²SCAN+rVV10", "starting_structure": "a calculated one from the Materials Project"}, "ground_state": {"method": "r²SCAN+rVV10", "program": "dft", "energy_above_hull_meV_per_atom": 23, "band_gap_eV": 4.04, "band_gap_with_spin_orbit_eV": 2.89, "magnetic_order": "none"}, "run_times": {"this_property": ["HSE06 single point with band energies, 3 runs (10 atoms): from 6 s (16 k-points, bands at 1 k-point) to 10 s (3×3×3 k-mesh, bands at 3 k-points) on 16 vCPUs (AMD EPYC), summing to 24 s.", "HSE06+SOC single point with band energies (10 atoms, 16 k-points, bands at 1 k-point): 25 s on 16 vCPUs (AMD EPYC).", "Together these used 13 vCPU-minutes."]}}